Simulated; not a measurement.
{"formula": "MgGa2S4", "space_group": "P-42m", "property": "spin–orbit splittings at the band edges", "method": {"name": "r²SCAN with spin–orbit coupling", "program": "dft", "known_error": "In our tests on 11 semiconductors with no atom heavier than tellurium, r²SCAN's split-off energies were typically 5% under the measured ones (in Carrier and Wei, arXiv:cond-mat/0403409), while its gaps are usually too narrow, and its spin splittings have had only one test against measurement (Sakano et al., arXiv:1205.3005)."}, "notes": ["The bands, and so the gap, were made self-consistent with spin–orbit coupling, with no atom moved.", "The remaining notes are on the crystal's structure and ground state.", "The gap in r²SCAN is typically 20 to 30% too narrow, by our tests."], "structure": {"cell": {"a": 5.199, "c": 5.698}, "sites": [["Mg", "1a", 0, 0, 0], ["Ga", "2f", 0.5, 0, 0.5], ["S", "4n", 0.264, 0.264, 0.2596]], "relaxed_in": "r²SCAN", "starting_structure": "a calculated one from the Alexandria database"}, "values": {"r²SCAN_gap_without_the_coupling_eV": 2.6, "r²SCAN_gap_with_the_coupling_eV": 2.59, "valence_top_at": "A", "conduction_bottom_at": "Γ", "valence_spin_splitting_meV": 0, "valence_spin_splitting_coefficient_α_eV_Å": "under 0.05", "conduction_spin_splitting_meV": 0, "conduction_spin_splitting_coefficient_α_eV_Å": "under 0.05"}, "ground_state": {"method": "r²SCAN", "program": "dft", "energy_above_hull_meV_per_atom": 23, "magnetic_order": "none"}, "notes_on_the_results": {"notes": ["Without the coupling, neither edge is a threefold level that lies clear of the other bands, so no split-off energy is given.", "Spins at the valence edge: the band's two branches lie within 1 meV of each other. Near A they have no splitting that is linear in k, or one with a coefficient under 0.05 eV Å. The fit gives about 0.009, which is too small to be resolved here.", "Spins at the conduction edge: the band's two branches lie within 1 meV of each other. Near Γ they have no splitting that is linear in k, or one with a coefficient under 0.05 eV Å. The fit gives about 0.012, which is too small to be resolved here.", "The remaining notes are on the crystal's structure and ground state.", "The crystal lies 23 meV per atom above another structure of this formula, one from the Materials Project in space group C2/c."]}, "run_times": {"this_property": ["r²SCAN+SOC single point with band energies (7 atoms, 54 k-points, with a search for the band edges over many further k-points): 14 s on 16 vCPUs (AMD EPYC)."]}}